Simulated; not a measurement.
{"step": "Rh(CH2CHCH2)(CO)2* → Rh(CH2CHCH2)(CO)* + CO*", "covered_by": "Al(CH3)*, 4 in the cell, or 4.0 a nm²", "face": "RhAl(110)", "about": "Part of a network of reactions for the thermal atomic layer deposition of RhAl on itself. The slab was cut from the crystal at rev-vdW-DF2's lattice (a = 2.990 Å), and is 6.4 Å thick, with its lowest 50% of atoms held and Al and Rh outermost. In rev-vdW-DF2 it had the lowest surface energy of 8 endings of 5 low-index faces that aren't polar, each in its smallest cell, at chemical potentials midway between those of the film's equilibria with its two neighbouring solids. In rev-vdW-DF2's tests of this slab with Cl, CO and an adatom, a finer k-mesh than the energies' moved an energy of adsorption by up to 0.04 eV (2.3%), a wider cell (where the site was the same) by 0.009 eV (0.5%), and more held layers by 0.06 eV (3.7%), where the percentages are of those energies' mean size.", "method": "Plane-wave PAW DFT in our DFT code. rev-vdW-DF2 made the structures and vibrations, from starts that learned potentials proposed, and r²SCAN+rVV10, optB88-vdW and RPBE are single points on those structures. optB88-vdW is close kin to rev-vdW-DF2, so their agreement shows little. RPBE has no dispersion, so it binds large fragments too weakly, to the slab and to each other. A star marks what is adsorbed. Energies are electronic, with no zero-point energy unless they say so. PET-MAD ran with D3 dispersion. The slab is Al32Rh32, with its lowest 32 atoms held, in a cell of 1.01 nm² by 25 Å, with a dipole correction. Its k-mesh is 2×2 shifted for structures and 3×3 for energies, which are extrapolated from a Gaussian smearing of 0.2 eV. Each energy had a search for lower electronic states. rev-vdW-DF2's also tested for a magnet, and the other methods have spin only where it found one. In a bond or a structure the slab's atoms are marked (s) and the layer's (l), and z is from the slab's highest atom under the layer alone. Atoms count as bonded within 1.22 times the sum of their covalent radii plus 0.1 Å, and hollows of different stacking aren't told apart. Wavenumbers are with the slab held still, so by the reduced mass the stretch of a bond to one of its atoms is too low, by up to about half where that atom is much the lighter. The layer is held still too, so the stretch of a heavy atom's bond to one of its light atoms can be several times too low. The layer's copies are spectators, and whatever the equation names is added to them. Every structure has that same count, which stay whole on the slab but are arranged anew, and its energy is taken against the layer alone, as its own search arranged it, which needn't be the lowest way. What is added can squeeze the spectators into the rest of a small cell, which can cost more than on a wide face at this coverage. Only a metal atom that is added, bare or in a complex, may bond to spectators, and not if one of its ligands is their like. Any other bond to one counts as another species, and so as another step. Whether such a layer would form, or last at a process's temperature, isn't tested here. Each reactant and product is at its lowest found, in a cell of its own with the whole layer. But Rh(CH2CHCH2)(CO)2* was sought by landing the free molecule, so a lower form may lie behind a barrier. A path may pass through such a form, and the values still count from the given one.", "the_layer_alone_in_rev-vdW-DF2": {"copies_by_their_bonds": {"Al to 2 Al and 2 Rh": 4}}, "search": "The learned potential PET-MAD began 18 scans and 40 guesses with the bonds half made, tried tops in 64 further arrangements of the spectators, and refined the lowest. DFT tried 2 of its lowest paths, and a lower one may exist. Moves between sites, of the spectators too, are taken to be faster than the step.", "known_errors": ["Against 15 barriers of small molecules on Ru, Rh, Ir and NiAl, derived from measurements (three are those of functionals that match molecular beams, one of them RPBE), the mean absolute error was 0.41 eV (46% of the mean size) in rev-vdW-DF2, 0.50 (55%) in r²SCAN+rVV10, 0.35 (39%) in optB88-vdW and 0.16 (18%) in RPBE. On average rev-vdW-DF2 put the 7 from the gas 0.56 eV (77%) too low, the 5 splittings on the surface 0.29 eV (31%) too low and the 3 recombinations 0.28 eV (22%) too high. In rev-vdW-DF2, 29 differences between them of over 0.2 eV (0.87 on average) were 58% off, and 86% had the right sign. So rev-vdW-DF2 missed our pass mark (0.2 eV and 25%, with differences under 50% off and 85% right in sign). RPBE met it. Trends between faces are barely tested. No measured case had a halogen, a precursor or a large ligand, or was on Mo or a silicide.", "In all 26 whole reactions that were checked against tabulated enthalpies (of metal halides, carbonyls and RuO₄), all four methods put the way from the gaseous precursor to the film too far uphill, by a mean 1.6 to 1.9 eV a molecule (47% to 57% of the mean size). Their spread doesn't show this error, and how it's shared among the steps is unknown.", "That check is of clean faces. Among spectators only two values were checked, water's binding among O on Ru and CO's barrier to burning among O on Rh (with 0.44 of a layer, against the measured 0.5), and the mean absolute error was 0.18 eV (20% of the mean size) in rev-vdW-DF2, 0.33 (37%) in r²SCAN+rVV10, 0.18 (21%) in optB88-vdW and 0.27 (30%) in RPBE. These are too few for a pass.", "A lower arrangement may exist. A fragment that is no step's reactant has seldom had such a start.", "Of 161 random states and tops on covered faces, a search twice as long from another seed found one lower by over 0.1 eV for 29 (18%), by 1.12 eV at most, and only a higher one for 25. It found one for 1 of the 2 that had none.", "In 14 random cases with no spin in the narrower cells, VASP's r²SCAN+rVV10 gave the saddles' heights over their two ends within 0.008 eV of this program's on average (1.0% of their mean size), and 0.04 eV at worst."], "outcome": "The top is a saddle that was converged on DFT's forces, with a negative curvature along its mode. DFT relaxations from its two sides gave the structures before and after it. Those could stop at 0.05 eV/Å, so either may be a shelf and no true minimum.", "top_above_the_reactants_eV": {"covered": {"rev-vdW-DF2": 0.09, "r²SCAN+rVV10": 0.15, "optB88-vdW": 0.04, "RPBE": 0.06, "range": "0.11 eV, of values near zero (0.11 eV without RPBE)"}, "clean": {"rev-vdW-DF2": 0.28, "r²SCAN+rVV10": 0.27, "optB88-vdW": 0.26, "RPBE": 0.2}}, "top_above_the_free_molecule_eV": {"covered": {"rev-vdW-DF2": -2.45, "r²SCAN+rVV10": -2.8, "optB88-vdW": -2.46, "RPBE": -0.37, "range": "2.43 eV, 120% of their mean size (0.35 eV without RPBE)", "signs": "agree"}, "clean": {"rev-vdW-DF2": -2.67, "r²SCAN+rVV10": -3.05, "optB88-vdW": -2.63, "RPBE": -1.27}}, "top_above_the_products_eV": {"covered": {"rev-vdW-DF2": 0.9, "r²SCAN+rVV10": 0.94, "optB88-vdW": 0.89, "RPBE": 1.19, "range": "0.30 eV, 31% of their mean size (0.05 eV without RPBE)"}, "clean": {"rev-vdW-DF2": 0.7, "r²SCAN+rVV10": 0.73, "optB88-vdW": 0.68, "RPBE": 0.72}}, "reaction_energy_eV": {"covered": {"rev-vdW-DF2": -0.81, "r²SCAN+rVV10": -0.8, "optB88-vdW": -0.85, "RPBE": -1.13, "range": "0.33 eV, 37% of their mean size (0.05 eV without RPBE)", "signs": "agree"}, "clean": {"rev-vdW-DF2": -0.41, "r²SCAN+rVV10": -0.46, "optB88-vdW": -0.42, "RPBE": -0.52}}, "rise_of_the_top_from_the_clean_face_eV": {"rev-vdW-DF2": 0.23, "r²SCAN+rVV10": 0.25, "optB88-vdW": 0.17, "RPBE": 0.9, "range": "0.73 eV, 188% of their mean size (0.08 eV without RPBE)", "signs": "agree"}, "entrance": "PET-MAD pressed the molecule through the layer onto the slab and lifted it off in several ways, and DFT relaxed only the highest point of the lowest one or two, with the height of its centre held and springs that keep its bonds from stretching far, which can raise it. A point whose layer then moved by over 0.8 Å is passed over, so the easiest way in may be lower. It lay 6.4 Å from the slab, and at -0.17 eV against the free molecule in rev-vdW-DF2. So no clear barrier over the gas was seen, but the potential may hide one further in. The layer moved by up to 0.3 Å in that relaxation, so a point further in may lie higher.", "rates": {"about": "By transition-state theory, at kT/h over the highest in free energy of the top and the two sides, with no tunnelling, diffusion or count of equivalent paths. Where two fragments meet, a constant is per site, and is to be multiplied by both coverages. The adsorbate's atoms vibrate harmonically on a rigid slab, with imaginary modes and those under 50 cm⁻¹ raised to that, which understates the entropy of what is loosely bound. They leave out the layer's own vibrations and the entropy of its arrangements.", "°C": [200, 300, 400], "forward": {"rev-vdW-DF2_zero_point_change_to_the_top_eV": -0.02, "rev-vdW-DF2_prefactor_over_the_top_at_300_°C_per_s": "5.8e+12", "log10_rate_constant_per_s": {"rev-vdW-DF2": [12.0, 12.1, 12.3], "r²SCAN+rVV10": [11.3, 11.6, 11.8], "optB88-vdW": [12.4, 12.5, 12.6], "RPBE": [12.3, 12.4, 12.5], "range": [1.1, 0.9, 0.8], "range_without_RPBE": [1.1, 0.9, 0.8]}}, "backward": {"rev-vdW-DF2_zero_point_change_to_the_top_eV": 0.01, "rev-vdW-DF2_prefactor_over_the_top_at_300_°C_per_s": "6.1e+11", "log10_rate_constant_per_s": {"rev-vdW-DF2": [2.1, 3.8, 5.0], "r²SCAN+rVV10": [1.7, 3.4, 4.7], "optB88-vdW": [2.3, 3.9, 5.1], "RPBE": [-1.0, 1.3, 2.8], "range": [3.3, 2.6, 2.3], "range_without_RPBE": [0.6, 0.5, 0.4]}}, "from_the_gas": {"about": "Of an ideal gas that is trapped at every collision, and then either leaves or takes this step, on 15 sites a nm². It assumes a free way to where the path begins, which may be a ready hole in the layer, so the real chance may be orders of magnitude lower.", "collisions_per_site_and_s_at_10_Pa": [5700.0, 5200.0, 4800.0], "log10_chance_per_collision_if_the_way_in_is_free": {"rev-vdW-DF2": [0.0, 0.0, 0.0], "r²SCAN+rVV10": [0.0, 0.0, 0.0], "optB88-vdW": [0.0, 0.0, 0.0], "RPBE": [-3.1, -3.6, -4.0], "range": [3.1, 3.6, 4.0], "range_without_RPBE": [0.0, 0.0, 0.0]}}}, "in_rev-vdW-DF2": {"apart": {"Rh(CH2CHCH2)(CO)2*": "Rh to 1 Al and 2 Rh; C to 1 Rh (×2)", "Rh(CH2CHCH2)(CO)*": "Rh to 2 Al and 2 Rh; C to 1 Rh", "CO*": "C to 1 Rh"}, "along_the_path": {"before": {"eV_against_the_top_on_the_structures_mesh": -0.05, "parting_Rh1–C12_Å": 2.13, "bonded": "Rh to 2 Al and 2 Rh; C to 1 Rh (×2)"}, "top": {"eV_against_the_top_on_the_structures_mesh": 0.0, "parting_Rh1–C12_Å": 2.52, "bonded": "Rh to 2 Al and 2 Rh; C to 1 Rh (×2)"}, "after": {"eV_against_the_top_on_the_structures_mesh": -0.12, "parting_Rh1–C12_Å": 3.26, "bonded": "Rh to 2 Al and 1 Rh; C to 1 Rh (×2)"}}, "at_the_top": {"bonds_to_the_slab_Å": {"Rh1–Al(s)": [2.52, 2.57], "Rh1–Rh(s)": [2.75, 2.94], "C10–Rh(s)": [2.04], "C12–Rh(s)": [1.9]}, "own_bonds_Å": {"Rh1–C2": 2.26, "Rh1–C5": 2.18, "C2–C5": 1.41, "Rh1–C7": 2.26, "C5–C7": 1.41, "Rh1–C10": 2.0, "C10–O11": 1.19, "Rh1–C12": 2.52, "C12–O13": 1.18}, "bader_charge_e": -1.08, "bader_charges_e": {"Rh1": -0.32, "C2": -0.1, "C5": -0.05, "C7": -0.1, "C10": 0.79, "O11": -1.16, "C12": 0.81, "O13": -1.16}, "work_function_eV": {"the_layer_alone": 4.25, "with_it": 4.25}, "wavenumbers_cm-1": "86i 58 73 76 86 100 146 157 203 231 280 301 314 382 401 405 444 454 490 524 723 741 876 907 920 986 1004 1208 1216 1383 1453 1484 1730 1825 3050 3053 3093 3143 3147", "to_the_nearest_spectators_Å": ["H8–H(l) 2.31", "H9–H(l) 2.38", "H3–Al(l) 3.26"], "structure_Å": "Rh1 0.00 0.00 1.87; C2 -0.65 -1.44 3.48; H3 -1.55 -2.03 3.33; H4 0.26 -2.00 3.68; C5 -0.78 -0.10 3.90; H6 -1.78 0.32 4.02; C7 0.33 0.76 3.97; H8 1.32 0.37 4.20; H9 0.17 1.82 4.16; C10 1.75 -0.96 1.93; O11 2.51 -1.30 2.78; C12 -1.87 1.69 1.84; O13 -2.23 2.24 2.82; Al(s) 0.81 1.44 -0.10; Al(s) -1.07 -1.21 -0.07; Rh(s) -1.82 1.34 -0.03; Rh(s) 1.59 -1.08 -0.10; H(l) 3.46 1.21 3.98; H(l) -0.44 4.12 4.01; Al(l) -4.43 -2.16 1.82"}}, "doubts": ["Some of these results are doubtful; see the notes after them."], "notes_on_the_results": {"doubts": ["In rev-vdW-DF2 1 of 6 starts of Rh(CH2CHCH2)(CO)2* didn't stay as they were. The lowest of those bonded to a spectator, or changed or pushed off one, 0.56 eV above the given state."]}, "run_times": ["a search for a fragment's layers with the learned potential PET-MAD (124 atoms): 4,062 s on 16 vCPUs (AMD EPYC).", "anneals by molecular dynamics, and relaxations with a learned potential, and not DFT (84 atoms): 36 s on one shared H100.", "relaxations with a learned potential, and not DFT (84 atoms): 1 s on one shared H100.", "rev-vdW-DF2 relaxation of a slab in our DFT code, 4 runs (84 atoms): 128 to 188 s each on 16 vCPUs (AMD EPYC).", "rev-vdW-DF2 single point on a slab in our DFT code, with a search for lower electronic states, 3 runs (84 to 97 atoms): 19 to 257 s each on 16 vCPUs (AMD EPYC, Intel Xeon).", "a search for a fragment's poses with the learned potential PET-MAD (77 atoms): 790 s on 16 vCPUs (AMD EPYC).", "a search for a step's saddles with the learned potential PET-MAD, 2 runs (77 to 97 atoms): 437 to 1,524 s each on 16 vCPUs (AMD EPYC).", "a search for a fragment's poses among spectators with the learned potential PET-MAD (97 atoms): 818 s on 16 vCPUs (AMD EPYC).", "rev-vdW-DF2 search for a saddle and its ends in our DFT code, with the learned potential PET-MAD choosing the steps (97 atoms): 636 s on 16 vCPUs (AMD EPYC).", "r²SCAN+rVV10 single point on a slab in our DFT code, with a search for lower electronic states, 2 runs (84 to 97 atoms): 134 to 152 s each on 16 vCPUs (AMD EPYC).", "optB88-vdW single point on a slab in our DFT code, with a search for lower electronic states, 2 runs (84 to 97 atoms): 38 to 39 s each on 16 vCPUs (AMD EPYC).", "RPBE single point on a slab in our DFT code, with a search for lower electronic states, 2 runs (84 to 97 atoms): 28 to 31 s each on 16 vCPUs (AMD EPYC, Intel Xeon).", "rev-vdW-DF2 force constants of an adsorbate by finite differences in our DFT code, 3 runs (97 atoms): 305 to 680 s each on 16 vCPUs (AMD EPYC, Intel Xeon)."]}